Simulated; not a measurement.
{"material": "amorphous SiO₂/largely crystalline HfO₂ with an oxide layer of 50% Gd and 50% La, at 10.9×10¹⁴ cations/cm²", "family": "thinner and thicker dipole layers between amorphous silica and largely crystalline hafnia", "design": {"dopant": "Gd", "codopant": "La", "share": 50, "cations": 12}, "added_cations_1e14_per_cm2": {"Gd": 5.44, "La": 5.44}, "method": "Learned potentials made this structure. NEP89 quenched the two films, and PET-MAD relaxed them, and then, with every mass set to 25 u, melted the middle of the stack at 5000 K, held it at 3200 K for 4.5 ps, cooled it to 1400 K in 9 ps and then to 100 K, and relaxed it. r²SCAN in VASP at 420 eV (PAW, Γ point, dipole correction) then relaxed it for up to 12 steps, towards 0.12 eV/Å. Atoms tagged 0 stayed where the potentials put them, and those tagged 2 moved as one body. A threshold shift is the vacuum step of a blank, which is the same stack with a layer of HfO₂, less this stack's. The learned potential is poor for open 4f shells, so it melted Y in place of Gd, and only the DFT relaxation tells the two apart. There Gd is trivalent, with its 4f electrons held in the core, so their levels are left out of the gap. Our DFT code has no PAW file of Eu, Gd or Yb with 4f in the core, so VASP calculated these cells. The undoped ones are our DFT code's. The blank's layer has as many cations as this one. What HSE06 adds to the blank is taken from a blank with eight. No cell was tested for whether bonds still join the silica to the hafnia.", "check_against_measurements": "At this dose the method failed its check. With La, Al and Y, mean shifts from the blank were 0.37 V off, where predicting no shift gives 0.29, though the three came out in the measured order. From the stack with no layer, which wasn't the check's zero, they were 0.20 V off. The measured values were interpolated or scaled from other doses, and the other elements and quantities are unchecked at this one. Measured with Gd alone, in other stacks: about −0.35 V from a cap of unknown dose, though +0.11 V without the gate's silicon overlayer (Caraveo-Frescas et al., Applied Physics Letters, 2012). Measured with La alone, in other stacks: −55 mV for each 10¹⁴/cm² (Suarez-Segovia et al., IEEE Electron Device Letters), and −0.35 V from a cap of unknown dose (Sato et al., VLSI Symposium 2008).", "limits": "There is no silicon channel, gate metal or fixed charge, and the layer was put at the interface by hand. The potentials have no explicit long-range electrostatics. PET-MAD's energies favour large dipoles more than r²SCAN's do, so it probably exaggerates differences between layers. The slab's free faces can set its gap. The melt's height is fixed by an assumed volume for each oxide, which the added thickness mostly repeats.", "note": "This is one small glass. Its step scatters from glass to glass by 0.6 to 1.2 V, depending on the layer, so only the mean of many is a prediction. A state's shares are of its weight inside VASP's PAW spheres, and another division would give other shares.", "zero_of_the_shifts": "The blank only adds HfO₂ to HfO₂, which should shift nothing, yet its vacuum step lies 0.41 ± 0.05 V from that of the stack with no layer, for an unknown cause. So the zero of these shifts is unsure by about that much, and those from the blank were mostly more negative than the measured ones.", "threshold_shift_of_all_cells_V": {"mean": -0.717, "standard_error": 0.077, "cells": 127, "mean_from_the_stack_with_no_layer": -0.307}, "r2SCAN": {"vacuum_step_hafnia_less_silica_eV": -1.382, "slab_gap_eV": 3.902, "highest_filled_state_shares": {"O": 0.87, "Si": 0.0, "Hf": 0.01, "Gd": 0.03, "La": 0.1}, "lowest_empty_state_shares": {"O": 0.14, "Si": 0.0, "Hf": 0.86, "Gd": 0.0, "La": 0.0}, "threshold_shift_V": -0.457, "largest_force_left_eV_per_angstrom": 0.306, "dopants": {"Gd": {"effective_coordination_number": 5.28, "oxygen_bond_angstrom": 2.275, "share_of_its_oxygens_on_Si": 0.52, "share_of_its_oxygens_on_Hf": 0.45}, "La": {"effective_coordination_number": 5.23, "oxygen_bond_angstrom": 2.423, "share_of_its_oxygens_on_Si": 0.41, "share_of_its_oxygens_on_Hf": 0.55}}, "Si_O_Si_bridges": 40, "oxygens_on_one_Si": 16, "O_O_bonds": 0}, "structure_from_the_learned_potentials": {"cell_angstrom": [10.5, 10.5, 31.0], "elements": "O O O O O Si Si O O O O O O O Si O O Si O O O Si Si Si Si O O Si O O O Si O Si O O O O O O O Si O O O Si O Si O O Si Si O O Si O Si O O Si Si O O O Si O Si O O Si O Si O O O O Hf Hf O Hf Hf O O O O O O O O Hf O O Hf Hf O Hf O Hf Hf O O O Hf O Hf Hf O Hf O Hf O O O O Hf O Hf Hf O Hf O Hf O Hf O O O O O O O O O O O O O O O Hf Hf Hf O O O Gd O O O La O O La O Gd Gd O O O La La O O O La O O Gd Gd O Gd O O La", "tags": "000100001100000111100001011101001111100100100110101111101101001110011110211212212211111222212122211111211222112122121222111211122212112221212112111111111111111111111111111111", "positions_angstrom": [[8.595, 2.858, 5.264], [7.49, 2.323, 7.574], [4.572, 2.184, 7.859], [6.978, 8.272, 10.12], [8.938, 7.068, 8.516], [7.246, 3.088, 6.165], [4.482, 1.883, 6.269], [7.182, 4.684, 6.448], [10.379, 2.302, 12.134], [5.155, 0.07, 9.292], [0.291, 10.341, 7.929], [3.583, 8.041, 5.812], [9.866, 8.601, 6.222], [5.073, 6.066, 6.376], [10.054, 2.414, 5.866], [7.453, 10.037, 18.701], [0.156, 7.4, 11.739], [4.504, 1.585, 9.34], [3.384, 4.666, 9.959], [5.875, 2.416, 5.585], [7.478, 7.368, 6.414], [3.532, 6.531, 6.416], [8.811, 2.454, 8.496], [9.768, 3.544, 15.819], [6.568, 6.095, 6.951], [2.626, 2.788, 11.798], [2.976, 0.886, 9.745], [3.856, 3.672, 11.192], [2.935, 6.519, 7.937], [3.874, 10.166, 15.697], [10.207, 0.818, 5.528], [3.209, 9.513, 6.4], [5.37, 7.953, 12.17], [9.814, 8.79, 11.773], [10.16, 6.296, 17.85], [8.3, 0.928, 13.228], [9.0, 1.129, 9.42], [2.65, 5.409, 5.602], [6.499, 6.269, 8.572], [4.478, 4.345, 12.517], [4.184, 0.282, 6.024], [2.167, 3.931, 6.144], [1.22, 5.936, 9.891], [8.343, 9.506, 8.041], [10.048, 2.59, 7.476], [7.648, 6.857, 9.57], [5.879, 1.719, 13.93], [9.527, 10.202, 8.938], [8.839, 3.684, 9.48], [0.786, 3.398, 5.44], [6.75, 8.734, 11.652], [2.645, 9.915, 14.678], [9.938, 9.377, 10.254], [3.382, 8.944, 10.636], [3.776, 8.252, 12.077], [2.064, 4.099, 7.778], [3.662, 9.895, 9.394], [0.069, 9.826, 12.729], [1.741, 9.798, 5.804], [1.388, 6.381, 11.5], [8.673, 8.107, 7.246], [3.147, 9.31, 8.002], [1.494, 8.887, 15.26], [1.006, 5.082, 12.367], [9.171, 2.291, 13.203], [3.262, 2.797, 5.739], [2.335, 5.307, 8.849], [8.076, 6.019, 10.837], [6.365, 10.291, 11.96], [6.718, 0.433, 13.442], [6.787, 9.734, 14.519], [0.245, 10.005, 6.338], [3.923, 2.796, 25.669], [2.814, 0.946, 19.541], [2.901, 5.623, 15.584], [1.481, 2.795, 25.73], [6.389, 9.658, 20.39], [2.63, 4.544, 25.304], [9.13, 8.044, 23.715], [9.373, 1.08, 21.604], [0.042, 6.294, 24.205], [9.171, 9.799, 25.666], [2.674, 2.937, 21.192], [7.372, 2.653, 18.645], [2.641, 9.63, 21.308], [7.816, 1.018, 16.283], [10.08, 1.156, 19.735], [9.17, 2.798, 25.668], [6.729, 2.796, 25.723], [2.629, 1.044, 25.303], [6.41, 1.047, 23.905], [9.997, 2.831, 17.324], [7.876, 4.546, 25.297], [1.048, 6.3, 19.45], [1.481, 9.792, 25.728], [0.044, 2.796, 24.199], [9.133, 1.052, 23.712], [3.867, 4.717, 17.08], [3.697, 1.03, 21.33], [5.085, 9.732, 22.06], [2.553, 6.32, 21.036], [10.012, 10.095, 17.512], [2.63, 8.043, 25.305], [5.457, 1.062, 20.196], [9.149, 8.209, 21.616], [5.292, 6.296, 24.195], [6.406, 4.547, 23.906], [7.877, 8.045, 25.297], [4.975, 8.132, 19.958], [6.36, 2.962, 20.372], [3.882, 1.047, 23.718], [10.316, 8.043, 19.976], [6.73, 6.297, 25.721], [3.923, 9.799, 25.675], [9.19, 4.41, 21.558], [3.881, 8.05, 23.718], [3.763, 8.019, 21.61], [7.879, 1.047, 25.295], [1.158, 1.045, 23.914], [0.045, 9.794, 24.199], [2.183, 5.027, 18.381], [3.75, 4.573, 21.602], [10.393, 2.827, 22.108], [5.292, 2.796, 24.196], [4.973, 4.487, 19.973], [7.38, 6.532, 18.122], [9.925, 6.3, 22.037], [1.156, 4.547, 23.918], [1.483, 6.294, 25.736], [3.926, 6.296, 25.672], [10.388, 9.814, 22.089], [6.731, 9.797, 25.723], [7.529, 4.875, 20.337], [10.313, 4.573, 19.887], [9.128, 4.552, 23.713], [3.879, 4.55, 23.715], [9.171, 6.295, 25.677], [7.946, 10.071, 21.545], [1.158, 8.04, 23.917], [6.022, 6.339, 19.612], [5.292, 9.797, 24.2], [8.663, 1.111, 17.999], [7.946, 2.605, 21.514], [6.408, 8.047, 23.906], [2.832, 6.924, 12.012], [9.488, 4.511, 11.245], [7.51, 7.79, 20.468], [5.046, 3.741, 15.677], [9.86, 2.334, 14.698], [6.337, 7.646, 15.795], [0.485, 4.562, 15.453], [8.675, 8.099, 16.02], [1.352, 9.776, 19.168], [8.276, 8.536, 12.307], [1.562, 0.868, 11.995], [1.195, 6.823, 16.263], [3.42, 2.784, 17.476], [5.078, 2.88, 22.069], [1.848, 7.714, 18.227], [1.568, 2.826, 18.956], [5.281, 1.463, 16.267], [4.924, 2.636, 10.46], [3.229, 9.269, 13.206], [8.274, 3.6, 12.9], [9.41, 9.978, 15.079], [6.338, 6.202, 14.393], [2.063, 0.871, 14.11], [6.268, 4.174, 13.907], [8.594, 4.685, 18.164], [4.961, 6.149, 17.89], [8.84, 8.174, 18.182], [8.335, 4.259, 15.967], [5.04, 6.294, 22.025], [2.292, 3.896, 13.984]]}, "structure_after_r2SCAN": {"cell_angstrom": [10.5, 10.5, 31.0], "elements": "O O O O O Si Si O O O O O O O Si O O Si O O O Si Si Si Si O O Si O O O Si O Si O O O O O O O Si O O O Si O Si O O Si Si O O Si O Si O O Si Si O O O Si O Si O O Si O Si O O O O Hf Hf O Hf Hf O O O O O O O O Hf O O Hf Hf O Hf O Hf Hf O O O Hf O Hf Hf O Hf O Hf O O O O Hf O Hf Hf O Hf O Hf O Hf O O O O O O O O O O O O O O O Hf Hf Hf O O O Gd O O O La O O La O Gd Gd O O O La La O O O La O O Gd Gd O Gd O O La", "tags": "000100001100000111100001011101001111100100100110101111101101001110011110211212212211111222212122211111211222112122121222111211122212112221212112111111111111111111111111111111", "positions_angstrom": [[8.595, 2.858, 5.264], [7.49, 2.323, 7.574], [4.572, 2.184, 7.859], [7.024, 8.369, 10.017], [8.938, 7.068, 8.516], [7.246, 3.088, 6.165], [4.482, 1.883, 6.269], [7.182, 4.684, 6.448], [10.332, 2.297, 11.706], [5.141, 0.096, 9.304], [0.291, 10.341, 7.929], [3.583, 8.041, 5.812], [9.866, 8.601, 6.222], [5.073, 6.066, 6.376], [10.054, 2.414, 5.866], [7.445, 10.36, 18.116], [0.132, 7.321, 11.727], [4.526, 1.63, 9.344], [3.41, 4.703, 9.947], [5.875, 2.416, 5.585], [7.478, 7.368, 6.414], [3.532, 6.531, 6.416], [8.811, 2.454, 8.496], [9.89, 3.72, 15.383], [6.568, 6.095, 6.951], [2.686, 2.819, 11.764], [2.962, 0.968, 9.664], [3.906, 3.733, 11.197], [2.935, 6.519, 7.937], [3.808, 10.364, 15.796], [10.207, 0.818, 5.528], [3.209, 9.513, 6.4], [5.421, 8.029, 12.006], [9.867, 8.766, 11.706], [10.295, 6.575, 17.446], [8.271, 1.102, 13.005], [8.986, 1.122, 9.417], [2.65, 5.409, 5.602], [6.499, 6.269, 8.572], [4.537, 4.404, 12.511], [4.184, 0.282, 6.024], [2.167, 3.931, 6.144], [1.207, 5.917, 9.888], [8.343, 9.506, 8.041], [10.048, 2.59, 7.476], [7.626, 6.899, 9.556], [5.83, 1.949, 13.699], [9.527, 10.202, 8.938], [8.806, 3.72, 9.425], [0.786, 3.398, 5.44], [6.783, 8.842, 11.54], [2.73, 10.061, 14.613], [10.002, 9.328, 10.19], [3.314, 9.159, 10.735], [3.828, 8.31, 12.067], [2.064, 4.099, 7.778], [3.637, 9.952, 9.383], [0.179, 9.804, 12.613], [1.741, 9.798, 5.804], [1.454, 6.358, 11.52], [8.673, 8.107, 7.246], [3.147, 9.31, 8.002], [1.515, 9.123, 15.209], [1.146, 5.062, 12.384], [9.228, 2.406, 12.868], [3.262, 2.797, 5.739], [2.335, 5.307, 8.849], [7.995, 6.104, 10.862], [6.365, 10.401, 11.807], [6.675, 0.659, 13.233], [6.62, 10.06, 14.411], [0.245, 10.005, 6.338], [4.064, 3.165, 25.08], [3.039, 1.29, 18.843], [3.17, 5.765, 15.351], [1.622, 3.164, 25.14], [6.536, 9.992, 19.877], [2.772, 4.914, 24.715], [9.272, 8.413, 23.126], [9.56, 1.426, 21.047], [0.183, 6.663, 23.616], [9.312, 10.169, 25.076], [2.828, 3.189, 20.662], [7.51, 2.897, 18.174], [2.776, 9.951, 20.602], [7.995, 1.348, 15.819], [10.221, 1.486, 19.186], [9.312, 3.168, 25.078], [6.87, 3.166, 25.133], [2.771, 1.413, 24.714], [6.552, 1.416, 23.315], [10.064, 3.034, 16.884], [8.018, 4.915, 24.707], [1.145, 6.593, 19.104], [1.622, 10.162, 25.139], [0.185, 3.165, 23.61], [9.274, 1.422, 23.122], [4.06, 4.955, 16.882], [3.794, 1.305, 20.686], [5.192, 10.101, 21.499], [2.659, 6.669, 20.65], [10.102, 10.343, 17.057], [2.771, 8.412, 24.716], [5.607, 1.395, 19.658], [9.37, 8.592, 21.043], [5.433, 6.666, 23.606], [6.547, 4.916, 23.316], [8.018, 8.415, 24.708], [5.137, 8.502, 19.448], [6.516, 3.281, 19.878], [4.024, 1.416, 23.128], [10.576, 8.454, 19.441], [6.871, 6.666, 25.132], [4.064, 10.168, 25.086], [9.293, 4.73, 21.027], [4.023, 8.42, 23.129], [3.869, 8.369, 21.038], [8.021, 1.416, 24.706], [1.3, 1.415, 23.324], [0.187, 10.163, 23.609], [2.424, 5.24, 18.268], [3.852, 4.863, 20.989], [10.544, 3.188, 21.539], [5.434, 3.165, 23.607], [5.069, 4.732, 19.304], [7.45, 6.771, 17.67], [10.117, 6.647, 21.409], [1.298, 4.916, 23.329], [1.624, 6.663, 25.146], [4.067, 6.666, 25.082], [10.551, 10.186, 21.558], [6.872, 10.166, 25.134], [7.606, 5.177, 19.87], [10.391, 4.86, 19.37], [9.269, 4.922, 23.123], [4.02, 4.92, 23.126], [9.312, 6.665, 25.087], [8.141, 10.426, 20.939], [1.3, 8.41, 23.327], [6.112, 6.665, 19.166], [5.433, 10.166, 23.61], [8.797, 1.385, 17.555], [8.11, 2.924, 20.991], [6.549, 8.417, 23.317], [2.87, 7.01, 11.927], [9.592, 4.717, 11.067], [7.7, 8.138, 19.937], [5.516, 3.909, 15.895], [10.111, 2.516, 14.274], [6.189, 7.921, 15.599], [0.604, 4.774, 15.202], [8.59, 8.331, 15.635], [1.735, 9.993, 18.167], [8.303, 8.666, 12.233], [1.57, 0.965, 11.743], [1.355, 6.918, 15.857], [3.022, 3.187, 16.496], [5.243, 3.304, 21.509], [2.09, 7.808, 17.802], [1.575, 3.096, 18.418], [5.577, 1.553, 16.07], [4.966, 2.682, 10.448], [3.462, 9.149, 13.394], [8.365, 3.746, 12.675], [9.435, 10.122, 14.732], [6.26, 6.445, 14.218], [2.225, 0.938, 13.863], [6.473, 4.4, 13.876], [8.682, 4.96, 17.674], [4.975, 6.65, 17.51], [8.94, 8.436, 17.767], [8.451, 4.431, 15.45], [5.194, 6.605, 21.374], [2.493, 3.712, 14.101]]}, "run_times": ["melt and quench of 2 cells with the learned potential PET-MAD, 64 runs (174 atoms): 2,532 to 4,941 s each on 4 vCPUs (AMD EPYC, Intel Xeon).", "r²SCAN relaxation in VASP, 127 runs (174 atoms): 2,236 to 8,205 s each on 16 vCPUs (AMD EPYC, Intel Xeon).", "HSE06 single point in VASP, 4 runs (174 atoms): 1,864 to 2,504 s each on 16 vCPUs (AMD EPYC, Intel Xeon)."]}